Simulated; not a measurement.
{"fragment": "COH", "formula": "CHO", "face": "β-Mo₂N(001)", "about": "Part of a network of reactions for the thermal atomic layer deposition of Mo2N on itself. The slab was cut from the crystal at rev-vdW-DF2's lattice (a = 4.244, c = 7.987 Å), and is 10.3 Å thick, with its lowest 67% of atoms held and Mo and N outermost. In rev-vdW-DF2 it had the lowest surface energy of 12 endings with the film's own formula, of 8 low-index faces that aren't polar, each in its smallest cell. In rev-vdW-DF2's tests of this slab with Cl, CO and an adatom, a finer k-mesh than the energies' moved an energy of adsorption by up to 0.03 eV (1.3%), a wider cell (where the site was the same) by 0.01 eV (0.4%), and more held layers by 0.01 eV (0.6%), where the percentages are of those energies' mean size. In rev-vdW-DF2 3.5% of the bulk crystal's phonon modes are imaginary, down to 125i cm⁻¹, so it may distort, though this slab didn't. By that functional's static energies this ending would take up more N wherever the film is stable, so a lone fragment here binds to a face that would probably be partly covered. Vibrations are taken on a rigid slab, so by the reduced mass the stretch of a bond to one of its N, other than H's, can be a quarter or more too low. The film is taken to be this form of the crystal, though it may grow in another, or be amorphous.", "method": "Plane-wave PAW DFT. rev-vdW-DF2 made the structures and vibrations, from starts that learned potentials proposed, and r²SCAN+rVV10, optB88-vdW and RPBE are single points on those structures. optB88-vdW is close kin to rev-vdW-DF2, so their agreement shows little, and RPBE has no dispersion, so it binds large fragments too weakly. A star marks what is adsorbed. Each fragment is alone in its cell on a clean face, where a film that grows is crowded and rough. Energies are electronic, with no zero-point energy unless they say so. The slab is Mo72N36, with its lowest 72 atoms held, in a cell of 1.08 nm² by 25 Å, with a dipole correction. Its k-mesh is 2×2 shifted for structures and 3×3 shifted for energies, which are extrapolated from a Gaussian smearing of 0.2 eV. Each energy had a search for lower electronic states. rev-vdW-DF2's also tested for a magnet, and the other methods have spin only where it found one. Free molecules and solids were relaxed in rev-vdW-DF2 too, in cells and meshes of their own, and each method has one cutoff for them and the slab. Atoms count as bonded within 1.22 times the sum of their covalent radii plus 0.1 Å, and hollows of different stacking aren't told apart. Wavenumbers are with the slab held still, so by the reduced mass the stretch of a bond to one of its atoms is too low, by up to about half where that atom is much the lighter.", "search": "The learned potential PET-MAD relaxed 40 starts, which were made by docking it at random sites. It then tried 16 changes to the lowest. Another learned potential relaxed 96 more starts. DFT relaxed 3 of the proposed structures.", "known_errors": ["Against 9 binding energies of H, O and small molecules on Ru, Rh and Ir, derived from measurements, the mean absolute error was 0.33 eV (29% of the mean size) in rev-vdW-DF2, 0.49 (43%) in r²SCAN+rVV10, 0.33 (29%) in optB88-vdW and 0.29 (25%) in RPBE. In rev-vdW-DF2, all of them were too strong. RPBE's error is mostly that of NH₃ and two alkanes, which it binds too weakly or not at all. In rev-vdW-DF2, 7 differences between them of over 0.2 eV (0.61 on average) were 25% off, and 100% had the right sign. So rev-vdW-DF2 missed our pass mark (0.2 eV and 25%, with differences under 50% off and 85% right in sign). Trends between faces are barely tested. No measured case had a halogen, a precursor or a large ligand, or was on Mo or a compound.", "A random 75 early fragments were searched again, about three times as hard and from another seed. In rev-vdW-DF2 that found a state over 0.1 eV lower (3% of a mean formation energy) in 6 of them, by at most 0.8 eV. The larger ones among them had had about 50 to 65 starts on PET-MAD, where later ones have 112."], "formation_energy_eV": {"reaction": "CH4(g) + H2O(g) → COH* + 2.5 H2(g)", "rev-vdW-DF2": 0.96, "r²SCAN+rVV10": 1.14, "optB88-vdW": 1.0, "RPBE": 1.75, "range": "0.79 eV, 65% of their mean size (0.18 eV without RPBE)", "signs": "agree"}, "in_rev-vdW-DF2": {"bonded": "C to 4 Mo; O to 1 Mo", "bonds_to_the_slab_Å": {"C1–Mo(s)": [2.15, 2.17, 2.19, 2.29], "O2–Mo(s)": [2.36]}, "own_bonds_Å": {"C1–O2": 1.49, "O2–H3": 0.98}, "bader_charge_e": -1.02, "bader_charges_e": {"C1": -0.56, "O2": -1.0, "H3": 0.54}, "work_function_eV": {"clean": 4.15, "with_it": 4.06}, "d_band_centre_of_the_bonded_atoms_when_clean_eV": -0.3, "largest_move_of_a_slab_atom_Å": 0.17, "wavenumbers_cm-1": "143 201 305 509 528 577 691 1069 3500", "poses_and_their_eV_above_it_on_the_structures_mesh": [["C to 4 Mo; O to 1 Mo", 0.0], ["C to 4 Mo", 0.05]], "structure_Å": "C1 0.00 0.00 0.65; O2 -0.68 -0.56 1.85; H3 -0.09 -1.22 2.28; Mo(s) 1.49 1.50 -0.23; Mo(s) -1.39 -1.36 -0.26; Mo(s) 1.50 -1.28 -0.25; Mo(s) -1.29 1.52 -0.25"}, "run_times": ["a search for a fragment's poses with the learned potential PET-MAD (111 atoms): 201 s on 16 vCPUs (AMD EPYC).", "relaxations with a learned potential, and not DFT (111 atoms): 15 s on one shared H100.", "rev-vdW-DF2 relaxation of a slab, 4 runs (108 to 111 atoms): 56 to 453 s each on 16 vCPUs (AMD EPYC, Intel Xeon).", "rev-vdW-DF2 single point on a slab, with a search for lower electronic states, 4 runs (108 to 111 atoms): 35 to 1,151 s each on 16 vCPUs (AMD EPYC, Intel Xeon).", "r²SCAN+rVV10 single point on a slab, with a search for lower electronic states, 2 runs (108 to 111 atoms): 332 to 352 s each on 16 vCPUs (Intel Xeon).", "optB88-vdW single point on a slab, with a search for lower electronic states, 2 runs (108 to 111 atoms): 85 to 247 s each on 16 vCPUs (AMD EPYC, Intel Xeon).", "RPBE single point on a slab, with a search for lower electronic states, 2 runs (108 to 111 atoms): 86 to 180 s each on 16 vCPUs (Intel Xeon).", "rev-vdW-DF2 force constants of an adsorbate by finite differences in the DFT code (111 atoms): 321 s on 16 vCPUs (AMD EPYC)."]}